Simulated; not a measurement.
{"formula": "KTbP4O12", "space_group": "P2_1", "property": "second-order optical susceptibility", "method": {"name": "r²SCAN perturbation theory to third order, for the electrons at low frequency with the ions held", "program": "Our DFT code for the response for the crystal's structure, with our own scripts for the figures over directions", "known_error": "In our tests on 17 crystals with gaps over 1.5 eV in r²SCAN, a main entry was typically 15% from the one measured with infrared light and at worst 3 times it, in NaNO₂, and small entries were far rougher."}, "notes": ["The response has local fields but no excitons, and keeps r²SCAN's own gap, which is about 6.2 eV on its k-mesh, though a mesh can miss the band edges.", "d is half of χ⁽²⁾, in Voigt's notation with x along a, y along b and z normal to both. Symmetry, and Kleinman's at low frequency, gives the entries that aren't listed, and all change sign in the inverted crystal.", "A powder's d is Kurtz and Perry's root mean square over orientations, which ignores phase matching. The largest d is a size, without its sign.", "Miller's ratio is the powder's d over the cube of the mean linear susceptibility.", "The tests that give the known error had no compound of Tb.", "The remaining notes are on the crystal's structure and ground state.", "Tb is calculated as trivalent, with its 4f electrons held in the core, so their moment and levels are left out. Its PAW file is pslibrary's, regenerated with an added f projector that was set by agreement with VASP.", "Tb's filled 4f level can really lie above the anions' bands, and narrow the gap greatly.", "The gap in r²SCAN is usually too narrow, unless a real 4f level lies inside it."], "values": {"powder_d_pm_per_V": 0.2, "largest_d_with_pump_and_harmonic_polarised_alike_pm_per_V": 0.3, "light_polarised_for_that_d": "at θ = 39° from z and φ = 126° from x", "d_pm_per_V": {"d22": -0.27, "d23": 0.25, "d16": 0.1, "d14": -0.09}, "refractive_indices_for_light_polarised": {"along b": 1.606, "at θ = 49° from z and φ = 0° from x": 1.618, "at θ = 41° from z and φ = 180° from x": 1.625}, "miller_ratio_pm_per_V": 0.048}, "structure": {"cell": {"a": 7.245, "b": 8.323, "c": 7.88, "beta": 91.68}, "sites": [["K", "2a", 0.2326, -0.0015, 0.2802], ["Tb", "2a", 0.2631, 0.3131, 0.757], ["P", "2a", 0.0637, 0.9377, 0.9044], ["P", "2a", 0.1158, 0.5656, 0.4006], ["P", "2a", 0.4009, 0.7304, 0.9022], ["P", "2a", 0.4978, 0.4637, 0.3803], ["O", "2a", 0.0264, 0.7205, 0.3529], ["O", "2a", 0.0363, 0.4254, 0.279], ["O", "2a", 0.074, 0.4097, 0.962], ["O", "2a", 0.1106, 0.509, 0.5791], ["O", "2a", 0.1805, 0.0835, 0.9274], ["O", "2a", 0.1886, 0.7804, 0.8895], ["O", "2a", 0.3243, 0.577, 0.3423], ["O", "2a", 0.3334, 0.0659, 0.615], ["O", "2a", 0.4136, 0.5678, 0.8261], ["O", "2a", 0.4655, 0.363, 0.533], ["O", "2a", 0.4739, 0.7594, 0.0782], ["O", "2a", 0.4903, 0.3551, 0.214]], "relaxed_in": "r²SCAN", "starting_structure": "a calculated one from the Materials Project"}, "ground_state": {"method": "r²SCAN", "program": "our DFT code", "energy_above_hull_meV_per_atom": 0, "magnetic_order_without_4f_moments": "none"}, "notes_on_the_results": {"notes": ["The structure was relaxed with older ones, and in this build has forces of up to 0.13 eV/Å. That build's file for Tb also holds the 4f electrons in the core. It would give a slightly different structure, which could change the smaller entries, but all the values are for the printed structure."]}, "run_times": {"this_property": ["Our DFT code, r²SCAN DFPT Raman tensors and χ⁽²⁾ with their ground state (36 atoms, 12 k-points, further k-points of its own for the field's response): 2.0 min on 16 vCPUs (Intel Xeon)."]}}